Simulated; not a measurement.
{"formula": "Sr2Pd2Ge", "space_group": "C2/c", "property": "relaxed structure and formation energy", "method": {"name": "r²SCAN", "program": "dft", "known_error": "On alloys and other crystals with few anions or none in our tests, it missed measured formation enthalpies by 0.05 eV per atom and volumes by 1.5% on average. Its competing phases and elements may have used any of our builds. Put on one zero, their energies agreed within 0.13 meV per atom in nine of ten, but about one magnetic run in fifty ended in another state."}, "notes": ["A learned potential took the relaxation's first steps, and DFT finished it. No distortion of lower symmetry was looked for, except any that an order of spins or orbitals brings, so the crystal may be unstable against one.", "The hull is built from a list of measured and predicted phases of these elements, in the same method. Most of those were relaxed by a learned potential and then loosely by DFT, which in a few left the potential's cell as it was.", "In our tests the cohesive energies of 22 transition metals missed by 0.4 eV per atom on average, and a compound carries its elements' errors in proportion.", "The states at the Fermi level are averaged over about 0.1 eV.", "The formation energy is relative to fcc Sr (ferromagnetic in r²SCAN, unlike the real metal; the moments lower that metal by about 8 meV per Sr atom), fcc Pd (ferromagnetic in r²SCAN, unlike the real metal; the moments lower that metal by about 10 meV per Pd atom) and diamond Ge."], "values": {"formation_energy_eV_per_atom": -0.712, "energy_above_hull_meV_per_atom": 45, "cohesive_energy_eV_per_atom": 3.85, "band_gap_eV": 0.0, "states_at_fermi_level_per_eV_per_atom": 0.59, "unenhanced_sommerfeld_coefficient_mJ_per_K2_per_mol_of_atoms": 1.38, "density_g_per_cm3": 6.43, "volume_Å3_per_atom": 23.79, "magnetic_order": "none", "dimensions_of_bonding": 3, "is_polar": false, "nearest_neighbours_Å": {"Pd–Ge": 2.6, "Sr–Pd": 3.12}, "neighbours": {"Sr": "6 Pd at 3.12 to 3.29 Å, 4 Ge (2 at 3.40, 1 at 3.58 and 1 at 3.67 Å) and 5 Sr at 3.72 to 3.83 Å", "Pd": "2 Ge at 2.60 and 2.61 Å (113° apart), 2 Pd at 2.88 and 2.92 Å and 6 Sr at 3.12 to 3.29 Å", "Ge": "4 Pd (2 at 2.60 and 2 at 2.61 Å) and 8 Sr (4 at 3.40, 2 at 3.58 and 2 at 3.67 Å) [icosahedron]"}, "lowest_mixture_of_other_formulas": [{"formula": "SrPdGe", "space_group": "P2_1/c", "share_of_atoms": 0.6, "formation_energy_eV_per_atom": -0.797, "structure_is_from": "Alexandria"}, {"formula": "SrPd", "space_group": "Cmcm", "share_of_atoms": 0.4, "formation_energy_eV_per_atom": -0.606, "structure_is_from": "the Materials Project"}], "energy_above_that_mixture_meV_per_atom": 8}, "structure": {"cell": {"a": 9.998, "b": 5.892, "c": 8.265, "beta": 102.19}, "sites": [["Sr", "8f", 0.152, 0.1302, 0.1517], ["Pd", "8f", 0.123, 0.3724, 0.5014], ["Ge", "4e", 0, 0.613, 0.25]], "relaxed_in": "r²SCAN", "before_relaxation": {"source": "a calculated one from the Alexandria database", "space_group": "C2/c", "cell": {"a": 10.069, "b": 5.949, "c": 8.311, "beta": 102.05}, "sites": [["Sr", "8f", 0.1523, 0.1297, 0.1522], ["Pd", "8f", 0.1234, 0.3709, 0.5021], ["Ge", "4e", 0, 0.613, 0.25]]}}, "notes_on_the_results": {"notes": ["The crystal lies 45 meV per atom above another structure of this formula, one built by analogy with a form of Ca₂Pd₂Ge, in space group Fdd2. That structure has a formation energy of −0.758 eV per atom and 23.9 Å³ per atom, and is listed with 10 atoms in its primitive cell. On its own mesh of k-points, that structure's gap is zero in r²SCAN.", "No lower state came from starting with parallel or opposed spins."]}, "run_times": {"relaxation_and_ground_state": ["The learned potential PET-MAD, first guess at the structure, which DFT may not use (10 atoms): 14 s on 4 vCPUs (AMD EPYC).", "r²SCAN single point, 2 runs (10 atoms): 16 s (144 k-points, light settings) and 21 s (48 k-points, spin-polarised) on 4 vCPUs (AMD EPYC).", "r²SCAN single point, 10 runs: from 6 s to 16 s (both of those: 10 atoms, 144 k-points, spin-polarised, light settings) on 16 vCPUs (AMD EPYC), summing to 1.9 min.", "r²SCAN relaxation (10 atoms, 192 k-points, 5 steps): 14 s on 16 vCPUs (AMD EPYC).", "r²SCAN single point with band energies (10 atoms, 196 k-points, bands at 257 k-points): 14 s on 16 vCPUs (AMD EPYC).", "Together these used 42 vCPU-minutes."]}}